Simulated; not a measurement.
{"formula": "V4O7F5", "space_group": "P1", "property": "a calculation that gave no result", "of": {"calculation": "a switching path"}, "method": {"name": "a switching path, for the crystal as relaxed in r²SCAN+U (U = 1 eV on V)", "program": "The DFT code for the ground state"}, "notes": ["The remaining notes are on the crystal's structure and ground state.", "r²SCAN+U can choose the wrong magnetic order, or give one to a crystal that really has none.", "A U can give moments to a compound with one d electron that really has none, as it does the metal SrVO₃, and VO₂, whose ions really pair."], "structure": {"cell": {"a": 5.224, "b": 5.113, "c": 8.916, "alpha": 74.81, "beta": 72.62, "gamma": 60.97}, "sites": [["V", "1a", 0, 0, 0], ["V", "1a", 0.211, 0.2252, 0.2392], ["V", "1a", 0.4349, 0.4409, 0.5109], ["V", "1a", 0.7147, 0.678, 0.7599], ["O", "1a", 0.0694, 0.0297, 0.1846], ["O", "1a", 0.119, 0.4902, 0.6374], ["O", "1a", 0.1489, 0.5177, 0.1079], ["O", "1a", 0.3389, 0.9211, 0.8924], ["O", "1a", 0.4092, 0.3369, 0.3584], ["O", "1a", 0.5735, 0.5469, 0.6778], ["O", "1a", 0.8046, 0.3617, 0.9384], ["F", "1a", 0.3387, 0.8379, 0.4325], ["F", "1a", 0.6059, -0.0161, 0.1469], ["F", "1a", 0.6725, 0.0424, 0.6029], ["F", "1a", 0.8792, 0.3881, 0.3965], ["F", "1a", 0.8929, 0.8542, 0.8656]], "relaxed_in": "r²SCAN+U (U = 1 eV on V)", "starting_structure": "a calculated one from the Alexandria database"}, "ground_state": {"method": "r²SCAN+U", "program": "dft", "energy_above_hull_meV_per_atom": 5, "magnetic_order": "antiferromagnetic"}, "notes_on_the_results": {"notes": ["The polarisation would be the change from a reference, a non-polar structure halfway to the reversed crystal, and each one that DFT was given couldn't be relaxed, or changed too far as it relaxed. The search found only far references, which take a large shear, or a shift of over 1.2 Å for some atom or 0.56 Å as a root mean square. A real crystal may well not switch by so long a route. Of three far references that were found, DFT was given only the nearest two."]}, "run_times": {"this_calculation": ["The learned potential PET-OMat, screening of polarisation-switching paths (32 atoms, 3 paths): 63 s on 4 vCPUs (AMD EPYC).", "r²SCAN+U relaxation, unconverged, 2 runs (32 atoms, 30 k-points, spin-polarised, 30 steps): 3.5 to 6.1 min each on 16 vCPUs.", "r²SCAN+U relaxation, 8 runs (32 atoms, spin-polarised): from 29 s (30 k-points, 10 steps) to 5.4 min (30 k-points, 20 steps) on 16 vCPUs, summing to 21 min.", "r²SCAN+U single point, 2 runs (32 atoms, 120 k-points, spin-polarised): 60 to 92 s each on 16 vCPUs.", "r²SCAN+U relaxation, with its SCF unconverged (32 atoms, 30 k-points, spin-polarised): 2.5 min on 16 vCPUs (Intel Xeon).", "r²SCAN+U relaxation, unconverged (32 atoms, 30 k-points, spin-polarised, 30 steps): 2.2 h on 32 vCPUs (Intel Xeon).", "Together these used 79 vCPU-hours."]}}